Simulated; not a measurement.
{"material": "Al₀.₀₆₂₅Ga₀.₉₃₇₅N/AlN on AlN(0001)", "family": "junctions of wurtzite nitrides and oxides", "design": {"substrate": "AlN", "face": "0001", "first": "Al0.0625Ga0.9375N", "second": "AlN"}, "junction": "Al₀.₀₆₂₅Ga₀.₉₃₇₅N/AlN on AlN(0001)", "substrate": "AlN", "face": "0001", "method": "VASP. Each layer is strained to the substrate's lattice and relaxed in r²SCAN+rVV10. Its band edges are HSE06's, plus the shift that spin–orbit coupling gives the valence edge in r²SCAN. A superlattice of the two, relaxed in r²SCAN, lines them up. An alloy's conduction edge is the centre of its lowest unfolded valley.", "check_against_measurements": {"summary": "Against ten measured wurtzite junctions, all with GaN or ZnO as one side, changes in the barrier for holes were worse than predicting none. That comes from ScAlN on GaN, which missed a second-hand value (Jin et al., 2020, as quoted by Lonergan et al., 2026) by 0.79 eV. Our DFT code gives the same barrier within 0.01, and the cause is unchecked. Scandium was left out of these rules after that was seen. The other nine missed by 0.07 on average, where their measured barriers average only 0.11 and none is over 0.25, so they miss the bar too. Of four barriers for electrons, two came out at about half the measured value, and one at over twice it. Larger barriers are unchecked, and the gaps weren't scored.", "properties": {"barrier for electrons": {"bar": "missed, with only four measured junctions against the six needed, which were 0.18 eV off on barriers that average 0.33", "least_change_taken_as_resolved": "0.35 eV"}, "barrier for holes": {"bar": "missed, with an error in a change of 0.25 eV, or 0.09 without one junction with scandium, where predicting no change has 0.17 and the bar is half of that", "least_change_taken_as_resolved": "0.35 eV"}}, "failed": {"barrier for holes, counting one junction with scandium, which was then left out of the family": "an error in a change of 0.25 eV, against a bar of 0.09 and 0.17 for predicting no change"}}, "limits": "The atoms are at rest and the interfaces abrupt. Each layer is taken as coherent and uniform, whether or not it could be grown so. This method's gaps are mostly too small, by up to about 0.3 eV in cubic III–V compounds, 0.5 in cubic II–VI ones and 0.9 in ZnO, so it can close a narrow gap that is really open. On this polar face the layers' polarisation gives them fields. The barriers are the steps at the interfaces, without those. An alloy's small cell can split its top valence bands without any strain, which lifts its valence edge. The small cell also mixes the valleys, so the conduction edge can lie 0.3 eV above the cell's lowest level, and is then uncertain by about 0.1. The line-up is the mean over two cuts of the alloy's cell, of which the first is shown.", "definition": "A barrier is the step in energy that a carrier meets in passing from the first layer into the second, as the mean of the superlattice's two interfaces. For electrons it is the second layer's conduction edge less the first's, and for holes the first layer's valence edge less the second's.", "barriers_eV": {"HSE06": {"electrons": 1.345, "holes": 0.836}, "HSE06 with spin–orbit coupling": {"electrons": 1.345, "holes": 0.838}}, "alignment_as_calculated": "of type I, with both carriers in the first layer", "fields_along_0001_in_the_superlattices_layers_MV_per_cm": [-5.0, 5.7], "first_layer": {"material": "Al0.0625Ga0.9375N", "cell": "one special quasirandom structure of 32 atoms", "unstrained_a_by_Vegards_law_A": 3.177, "mean_strain_in_plane_percent": -2.36, "strain_along_growth_axis_percent": 1.19, "mean_tensile_stress_in_plane_GPa": -11.5, "mean_bond_lengths_A": {"Al–N": 1.872, "Ga–N": 1.924}, "band_gap_eV": {"HSE06": 3.456, "HSE06 with spin–orbit coupling": 3.453}, "HSE06_valleys_above_conduction_edge_eV": {"Γ": [0.0], "U": [1.89, 1.89, 1.89], "K": [2.5], "M": [3.21, 3.21, 3.21]}, "r2SCAN_splitting_of_top_two_valence_bands_by_strain_and_the_cells_low_symmetry_eV": 0.005, "structure_before_relaxing": {"cell_A": [[6.204, 0.0, 0.0], [-3.102, 5.373, 0.0], [0.0, 0.0, 10.485]], "symbols": ["Al", "N", "Ga", "N", "Ga", "N", "Ga", "N", "Ga", "N", "Ga", "N", "Ga", "N", "Ga", "N", "Ga", "N", "Ga", "N", "Ga", "N", "Ga", "N", "Ga", "N", "Ga", "N", "Ga", "N", "Ga", "N"], "positions_A": [[-0.0, 1.791, 1.311], [-0.0, 1.791, 3.277], [1.551, 0.895, 3.932], [1.551, 0.895, 0.655], [-0.0, 1.791, 6.553], [-0.0, 1.791, 8.519], [1.551, 0.895, 9.175], [1.551, 0.895, 5.898], [-1.551, 4.477, 1.311], [-1.551, 4.477, 3.277], [-0.0, 3.582, 3.932], [-0.0, 3.582, 0.655], [-1.551, 4.477, 6.553], [-1.551, 4.477, 8.519], [-0.0, 3.582, 9.175], [-0.0, 3.582, 5.898], [3.102, 1.791, 1.311], [3.102, 1.791, 3.277], [4.653, 0.895, 3.932], [4.653, 0.895, 0.655], [3.102, 1.791, 6.553], [3.102, 1.791, 8.519], [4.653, 0.895, 9.175], [4.653, 0.895, 5.898], [1.551, 4.477, 1.311], [1.551, 4.477, 3.277], [3.102, 3.582, 3.932], [3.102, 3.582, 0.655], [1.551, 4.477, 6.553], [1.551, 4.477, 8.519], [3.102, 3.582, 9.175], [3.102, 3.582, 5.898]]}, "structure_after_relaxing": {"cell_A": [[6.204, 0.0, 0.0], [-3.102, 5.373, 0.0], [0.0, 0.0, 10.459]], "symbols": ["Al", "N", "Ga", "N", "Ga", "N", "Ga", "N", "Ga", "N", "Ga", "N", "Ga", "N", "Ga", "N", "Ga", "N", "Ga", "N", "Ga", "N", "Ga", "N", "Ga", "N", "Ga", "N", "Ga", "N", "Ga", "N"], "positions_A": [[0.0, 1.791, 1.31], [-0.0, 1.791, 3.197], [1.544, 0.9, 3.923], [1.517, 0.915, 0.663], [0.0, 1.791, 6.551], [-0.0, 1.791, 8.487], [1.549, 0.897, 9.176], [1.549, 0.897, 5.865], [-1.55, 4.478, 1.319], [-1.552, 4.477, 3.258], [-0.0, 3.573, 3.923], [0.0, 3.543, 0.663], [-1.549, 4.479, 6.548], [-1.548, 4.479, 8.492], [-0.0, 3.579, 9.176], [0.0, 3.579, 5.865], [3.102, 1.79, 1.319], [3.102, 1.792, 3.258], [4.66, 0.9, 3.923], [4.687, 0.915, 0.663], [3.102, 1.788, 6.548], [3.102, 1.787, 8.492], [4.655, 0.897, 9.176], [4.655, 0.897, 5.865], [1.55, 4.478, 1.319], [1.552, 4.477, 3.258], [3.102, 3.582, 3.937], [3.102, 3.582, 0.639], [1.549, 4.479, 6.548], [1.548, 4.479, 8.492], [3.102, 3.582, 9.162], [3.102, 3.582, 5.877]]}}, "second_layer": {"material": "AlN", "cell": "four atoms", "unstrained_a_by_Vegards_law_A": 3.102, "mean_strain_in_plane_percent": 0.0, "strain_along_growth_axis_percent": 0.0, "mean_tensile_stress_in_plane_GPa": 0.0, "mean_bond_lengths_A": {"Al–N": 1.888}, "band_gap_eV": {"HSE06": 5.637, "HSE06 with spin–orbit coupling": 5.636}, "HSE06_valleys_above_conduction_edge_eV": {"Γ": [-0.0], "U": [0.67, 0.67, 0.67], "K": [0.71], "M": [1.55, 1.55, 1.55]}, "r2SCAN_splitting_of_top_two_valence_bands_eV": 0.223, "structure_before_relaxing": {"cell_A": [[3.102, 0.0, 0.0], [-1.551, 2.686, 0.0], [0.0, 0.0, 4.97]], "symbols": ["Al", "N", "Al", "N"], "positions_A": [[-0.0, 1.791, 1.242], [-0.0, 1.791, 3.106], [1.551, 0.895, 3.728], [1.551, 0.895, 0.621]]}, "structure_after_relaxing": {"cell_A": [[3.102, 0.0, 0.0], [-1.551, 2.686, 0.0], [0.0, 0.0, 4.97]], "symbols": ["Al", "N", "Al", "N"], "positions_A": [[0.0, 1.791, 1.226], [-0.0, 1.791, 3.123], [1.551, 0.895, 3.711], [1.551, 0.895, 0.638]]}}, "superlattice_before_relaxing": {"cell_A": [[6.204, 0.0, 0.0], [-3.102, 5.373, 0.0], [0.0, 0.0, 30.6]], "symbols": ["Al", "N", "Ga", "N", "Ga", "N", "Ga", "N", "Ga", "N", "Ga", "N", "Ga", "N", "Ga", "N", "Ga", "N", "Ga", "N", "Ga", "N", "Ga", "N", "Ga", "N", "Ga", "N", "Ga", "N", "Ga", "N", "Al", "N", "Ga", "N", "Ga", "N", "Ga", "N", "Ga", "N", "Ga", "N", "Ga", "N", "Ga", "N", "Al", "N", "Al", "N", "Al", "N", "Al", "N", "Al", "N", "Al", "N", "Al", "N", "Al", "N", "Al", "N", "Al", "N", "Al", "N", "Al", "N", "Al", "N", "Al", "N", "Al", "N", "Al", "N", "Al", "N", "Al", "N", "Al", "N", "Al", "N", "Al", "N", "Al", "N", "Al", "N", "Al", "N"], "positions_A": [[-0.0, 1.791, 1.31], [-0.0, 1.791, 3.197], [1.544, 0.9, 3.923], [1.517, 0.915, 0.663], [0.0, 1.791, 6.551], [-0.0, 1.791, 8.487], [1.549, 0.897, 9.176], [1.549, 0.897, 5.865], [-1.55, 4.478, 1.319], [-1.552, 4.477, 3.258], [-0.0, 3.573, 3.923], [-0.0, 3.543, 0.663], [-1.549, 4.479, 6.548], [-1.548, 4.479, 8.492], [0.0, 3.579, 9.176], [0.0, 3.579, 5.865], [3.102, 1.79, 1.319], [3.102, 1.792, 3.258], [4.66, 0.9, 3.923], [4.687, 0.915, 0.663], [3.102, 1.788, 6.548], [3.102, 1.787, 8.492], [4.655, 0.897, 9.176], [4.655, 0.897, 5.865], [1.55, 4.478, 1.319], [1.552, 4.477, 3.258], [3.102, 3.582, 3.937], [3.102, 3.582, 0.639], [1.549, 4.479, 6.548], [1.548, 4.479, 8.492], [3.102, 3.582, 9.162], [3.102, 3.582, 5.877], [-0.0, 1.791, 11.769], [-0.0, 1.791, 13.656], [1.544, 0.9, 14.382], [1.517, 0.915, 11.122], [-1.55, 4.478, 11.778], [-1.552, 4.477, 13.717], [-0.0, 3.573, 14.382], [-0.0, 3.543, 11.122], [3.102, 1.79, 11.778], [3.102, 1.792, 13.717], [4.66, 0.9, 14.382], [4.687, 0.915, 11.122], [1.55, 4.478, 11.778], [1.552, 4.477, 13.717], [3.102, 3.582, 14.397], [3.102, 3.582, 11.098], [-0.0, 1.791, 16.915], [-0.0, 1.791, 18.812], [1.551, 0.895, 19.4], [1.551, 0.895, 16.327], [-0.0, 1.791, 21.885], [-0.0, 1.791, 23.782], [1.551, 0.895, 24.37], [1.551, 0.895, 21.297], [-0.0, 1.791, 26.855], [-0.0, 1.791, 28.752], [1.551, 0.895, 29.34], [1.551, 0.895, 26.267], [-1.551, 4.477, 16.915], [-1.551, 4.477, 18.812], [-0.0, 3.582, 19.4], [-0.0, 3.582, 16.327], [-1.551, 4.477, 21.885], [-1.551, 4.477, 23.782], [-0.0, 3.582, 24.37], [-0.0, 3.582, 21.297], [-1.551, 4.477, 26.855], [-1.551, 4.477, 28.752], [-0.0, 3.582, 29.34], [-0.0, 3.582, 26.267], [3.102, 1.791, 16.915], [3.102, 1.791, 18.812], [4.653, 0.895, 19.4], [4.653, 0.895, 16.327], [3.102, 1.791, 21.885], [3.102, 1.791, 23.782], [4.653, 0.895, 24.37], [4.653, 0.895, 21.297], [3.102, 1.791, 26.855], [3.102, 1.791, 28.752], [4.653, 0.895, 29.34], [4.653, 0.895, 26.267], [1.551, 4.477, 16.915], [1.551, 4.477, 18.812], [3.102, 3.582, 19.4], [3.102, 3.582, 16.327], [1.551, 4.477, 21.885], [1.551, 4.477, 23.782], [3.102, 3.582, 24.37], [3.102, 3.582, 21.297], [1.551, 4.477, 26.855], [1.551, 4.477, 28.752], [3.102, 3.582, 29.34], [3.102, 3.582, 26.267]]}, "superlattice_after_relaxing": {"cell_A": [[6.204, 0.0, 0.0], [-3.102, 5.373, 0.0], [0.0, 0.0, 30.6]], "symbols": ["Al", "N", "Ga", "N", "Ga", "N", "Ga", "N", "Ga", "N", "Ga", "N", "Ga", "N", "Ga", "N", "Ga", "N", "Ga", "N", "Ga", "N", "Ga", "N", "Ga", "N", "Ga", "N", "Ga", "N", "Ga", "N", "Al", "N", "Ga", "N", "Ga", "N", "Ga", "N", "Ga", "N", "Ga", "N", "Ga", "N", "Ga", "N", "Al", "N", "Al", "N", "Al", "N", "Al", "N", "Al", "N", "Al", "N", "Al", "N", "Al", "N", "Al", "N", "Al", "N", "Al", "N", "Al", "N", "Al", "N", "Al", "N", "Al", "N", "Al", "N", "Al", "N", "Al", "N", "Al", "N", "Al", "N", "Al", "N", "Al", "N", "Al", "N", "Al", "N"], "positions_A": [[-0.0, 1.791, 1.299], [-0.0, 1.791, 3.195], [1.543, 0.9, 3.91], [1.517, 0.915, 0.653], [-0.0, 1.791, 6.535], [-0.0, 1.791, 8.481], [1.549, 0.897, 9.158], [1.549, 0.897, 5.862], [-1.55, 4.478, 1.309], [-1.551, 4.477, 3.257], [-0.0, 3.573, 3.91], [0.0, 3.543, 0.653], [-1.549, 4.479, 6.532], [-1.548, 4.479, 8.486], [-0.0, 3.579, 9.158], [-0.0, 3.579, 5.862], [3.102, 1.79, 1.309], [3.102, 1.791, 3.257], [4.661, 0.9, 3.91], [4.687, 0.915, 0.653], [3.102, 1.788, 6.532], [3.102, 1.787, 8.486], [4.655, 0.897, 9.158], [4.655, 0.897, 5.862], [1.55, 4.478, 1.309], [1.551, 4.477, 3.257], [3.102, 3.582, 3.923], [3.102, 3.582, 0.631], [1.549, 4.479, 6.532], [1.548, 4.479, 8.486], [3.102, 3.582, 9.144], [3.102, 3.582, 5.873], [-0.0, 1.791, 11.752], [-0.0, 1.791, 13.649], [1.543, 0.9, 14.367], [1.517, 0.915, 11.115], [-1.55, 4.478, 11.759], [-1.551, 4.477, 13.709], [-0.0, 3.573, 14.367], [0.0, 3.542, 11.115], [3.102, 1.79, 11.759], [3.102, 1.791, 13.709], [4.661, 0.9, 14.367], [4.687, 0.915, 11.115], [1.55, 4.478, 11.759], [1.551, 4.477, 13.709], [3.102, 3.582, 14.38], [3.102, 3.582, 11.091], [0.0, 1.791, 16.924], [0.0, 1.791, 18.812], [1.551, 0.895, 19.412], [1.549, 0.897, 16.33], [0.0, 1.791, 21.901], [0.0, 1.791, 23.788], [1.551, 0.895, 24.389], [1.551, 0.895, 21.3], [0.0, 1.791, 26.875], [0.0, 1.791, 28.759], [1.549, 0.897, 29.364], [1.551, 0.895, 26.275], [-1.55, 4.478, 16.921], [-1.55, 4.478, 18.81], [0.0, 3.582, 19.412], [0.0, 3.579, 16.33], [-1.551, 4.477, 21.901], [-1.551, 4.477, 23.788], [0.0, 3.582, 24.389], [0.0, 3.582, 21.3], [-1.55, 4.478, 26.878], [-1.549, 4.479, 28.765], [0.0, 3.579, 29.364], [0.0, 3.582, 26.275], [3.102, 1.79, 16.921], [3.102, 1.79, 18.81], [4.653, 0.895, 19.412], [4.655, 0.897, 16.33], [3.102, 1.791, 21.901], [3.102, 1.791, 23.788], [4.653, 0.895, 24.389], [4.653, 0.895, 21.3], [3.102, 1.789, 26.878], [3.102, 1.788, 28.765], [4.655, 0.897, 29.364], [4.653, 0.895, 26.275], [1.55, 4.478, 16.921], [1.55, 4.478, 18.81], [3.102, 3.582, 19.41], [3.102, 3.582, 16.336], [1.551, 4.477, 21.901], [1.551, 4.477, 23.788], [3.102, 3.582, 24.391], [3.102, 3.582, 21.298], [1.55, 4.478, 26.878], [1.549, 4.479, 28.765], [3.102, 3.582, 29.354], [3.102, 3.582, 26.279]]}, "run_times": ["r²SCAN+rVV10 relaxation of a strained layer in VASP, 2 runs (4 to 32 atoms): 98 to 1,339 s each on 16 vCPUs (Intel Xeon).", "r²SCAN and HSE06 levels of a strained layer in VASP, 2 runs (4 to 32 atoms): 66 to 2,061 s each on 16 vCPUs (AMD EPYC).", "r²SCAN levels of a strained layer, without and with spin–orbit coupling, in VASP, 2 runs (4 to 32 atoms): 37 to 803 s each on 16 vCPUs (Intel Xeon).", "r²SCAN relaxation of the superlattice in VASP, 2 runs (96 atoms): 660 to 1,349 s each on 60 vCPUs (AMD EPYC)."]}